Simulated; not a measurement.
{"formula": "InTaO4", "space_group": "Cmmm", "property": "dielectric response", "method": {"name": "r²SCAN perturbation theory, at 0 K", "program": "dft"}, "notes": ["The indices and the reflectance, at normal incidence, hold well below the gap and above the vibrations, and the polarisability is by Clausius and Mossotti's relation. A single permittivity is a mean over directions, and the single index and the reflectance follow from the mean electronic permittivity. The principal indices are listed lowest first, and the birefringence is their spread.", "Tensors have x along a and y in the plane of a and b, and a Born tensor is that of the atom at its site's listed position, with a row for each direction of the field. An element's sites are numbered in the structure's order.", "The listed frequencies are harmonic, at Γ and transverse, with each degenerate set given once, and a negative one is imaginary. Stability away from Γ wasn't calculated.", "The values leave out spin–orbit coupling.", "The remaining notes are on the crystal's structure and ground state.", "In a wide-gap oxide of Ti, V, Nb, Ta, Mo or W, the gap in r²SCAN is typically 0 to 15% below the measured edge of absorption, by our tests."], "caution": "Some of these results are doubtful; see the notes after them.", "values": {"static_permittivity": null, "electronic_permittivity": 4.58, "ionic_permittivity": null, "refractive_index": 2.14, "principal_refractive_indices": [1.952, 2.199, 2.259], "birefringence": 0.308, "reflectance_below_the_gap": 0.132, "electronic_polarisability_Å3_per_formula_unit": 9.63, "static_permittivity_tensor": null, "electronic_permittivity_tensor": [[4.83, 0, 0], [0, 3.81, 0], [0, 0, 5.1]], "born_charges_e": [{"site": "In", "mean": 3.85, "tensor": [[4.15, 0, 0], [0, 3.98, 0], [0, 0, 3.42]]}, {"site": "Ta", "mean": 6.7, "tensor": [[7.25, 0, 0], [0, 4.27, 0], [0, 0, 8.58]]}, {"site": "O1", "mean": -2.57, "tensor": [[-4.42, 0, 0], [0, -1.24, 0], [0, 0, -2.04]]}, {"site": "O2", "mean": -2.71, "tensor": [[-1.28, 0, 0], [0, -2.89, 0], [0, 0, -3.96]]}], "infrared_active_frequencies_cm-1": [-3, 180, 230, 232, 260, 310, 482, 489, 547], "permittivity_that_each_adds": null, "other_optical_frequencies_cm-1": [120, 399, 421, 489, 632, 812], "highest_polar_longitudinal_frequency_cm-1": 813}, "measured": ["Measured on TaInO4 (P2/c): highest zone-centre phonon 829 cm⁻¹ (powder, Raman scattering)."], "structure": {"cell": {"a": 6.754, "b": 6.981, "c": 3.144}, "sites": [["In", "2a", 0, 0, 0], ["Ta", "2c", 0.5, 0, 0.5], ["O", "4h", 0.2104, 0, 0.5], ["O", "4i", 0, 0.3185, 0]], "relaxed_in": "r²SCAN", "starting_structure": "a calculated one from the Alexandria database"}, "ground_state": {"method": "r²SCAN", "program": "dft", "energy_above_hull_meV_per_atom": 52, "magnetic_order": "none"}, "notes_on_the_results": {"notes": ["The static permittivity is too unsure to count as a result. A polar vibration, at 3i cm⁻¹, is too near zero to tell whether the crystal would distort, since for such a vibration a real frequency under 27 cm⁻¹ can't be told from an imaginary one. From the electrons and the real vibrations alone, the static permittivity would be 19.9 along a, 17.4 along b and 27.4 along c, with a mean of 21.6. That leaves out a polar vibration that came out imaginary or at zero, so a real crystal's value may be far higher for a field along that vibration's dipole.", "The lowest optical vibration's kinetic energy is 49% Ta, 34% In and 17% O, and the highest one's 100% O.", "By site, the lowest vibration's kinetic energy is 49% Ta, 34% In and 11% O1.", "The structure's symmetry forbids piezoelectricity.", "The remaining notes are on the crystal's structure and ground state.", "The crystal lies 52 meV per atom above another structure of this formula, a measured one (COD 4329321) in space group P2/c."], "on_the_method": {"known_error": "In our tests against measurements, in r²SCAN, electronic permittivities under 5, in transition metals' compounds, were typically 10% off (4 crystals)."}}, "run_times": {"this_property": ["r²SCAN DFPT Γ-point phonons, permittivity and Born charges with their ground state (6 atoms, 128 k-points, further k-points of its own for the field's response): 55 s on 4 vCPUs (Intel Xeon).", "r²SCAN DFPT Γ-point phonons with their ground state (6 atoms, 512 k-points): 21 s on 16 vCPUs (Intel Xeon).", "Together these used 9.3 vCPU-minutes."]}}